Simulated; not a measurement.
{"formula": "GaSiSe", "space_group": "R-3m", "property": "relaxed structure and formation energy", "method": {"name": "r²SCAN+rVV10", "program": "dft", "known_error": "On layered crystals in our tests, it missed measured formation enthalpies by 0.08 eV per atom and volumes by 1.9% on average. Its competing phases and elements may have used any of our builds. Put on one zero, their energies agreed within 0.13 meV per atom in nine of ten, but about one magnetic run in fifty ended in another state."}, "notes": ["The hull is built from a list of measured and predicted phases of these elements, in the same method. Most of those were relaxed by a learned potential and then loosely by DFT, which in a few left the potential's cell as it was.", "The formation energy is relative to α-Ga, diamond Si and trigonal Se.", "Our list of phases has no other structure of this formula, so none was compared.", "The gap in r²SCAN+rVV10 is typically 20 to 30% too narrow, by our tests."], "values": {"formation_energy_eV_per_atom": -0.447, "energy_above_hull_meV_per_atom": 4, "cohesive_energy_eV_per_atom": 3.96, "band_gap_eV": 1.15, "gap_is_direct": true, "least_direct_gap_eV": 1.15, "density_g_per_cm3": 4.22, "volume_Å3_per_atom": 23.16, "magnetic_order": "none", "dimensions_of_bonding": 2, "is_polar": false, "nearest_neighbours_Å": {"Si–Si": 2.33, "Ga–Si": 2.39, "Ga–Se": 2.47}, "neighbours": {"Ga": "1 Si at 2.39 Å and 3 Se at 2.47 Å [GaSiSe₃ tetrahedron, angles 101 to 117°]", "Si": "3 Si at 2.33 Å and 1 Ga at 2.39 Å", "Se": "3 Ga at 2.47 Å [SeGa₃ trigonal pyramid]"}, "shortest_distances_of_other_pairs_Å": {"Ga–Ga": 3.8}, "lowest_mixture_of_other_formulas": [{"formula": "GaSe", "space_group": "R3m", "share_of_atoms": 0.667, "formation_energy_eV_per_atom": -0.676, "structure_is_from": "the Materials Project"}, {"formula": "Si", "share_of_atoms": 0.333}], "energy_above_that_mixture_meV_per_atom": 4}, "structure": {"cell": {"a": 3.801, "c": 33.32}, "sites": [["Ga", "6c", 0, 0, 0.2503], ["Si", "6c", 0, 0, 0.1785], ["Se", "6c", 0, 0, 0.3825]], "relaxed_in": "r²SCAN+rVV10", "before_relaxation": {"source": "a calculated one, made by putting other elements into a structure from the Materials Project or the Crystallography Open Database and relaxing it with the learned potential PET-OMat", "space_group": "R-3m", "cell": {"a": 3.849, "c": 35.896}, "sites": [["Ga", "6c", 0, 0, 0.245], ["Si", "6c", 0, 0, 0.1775], ["Se", "6c", 0, 0, 0.3895]]}}, "notes_on_the_results": {"notes": ["DFT reaches this structure both by itself and after a learned potential has taken the relaxation's first steps. No distortion of lower symmetry was looked for, except any that an order of spins or orbitals brings, so the crystal may be unstable against one.", "Through its 3 Se, Ga shares corners with 6 Ga (Ga–Se–Ga 101°). That count leaves out Si.", "The strongest bonds, judged by their lengths, form layers, and the shortest contact between those is Se–Se at 3.94 Å.", "No moments survive from a start with parallel spins.", "The band gap is direct, at the zone-boundary point k = (0, 0, 1.5). Here k is in the reciprocal axes of the conventional cell."]}, "run_times": {"relaxation_and_ground_state": ["The learned potential PET-MAD, first guess at the structure, which DFT may not use (6 atoms): 24 s on 4 vCPUs (Intel Xeon).", "r²SCAN+rVV10 single point, 2 runs (6 atoms, 100 k-points, spin-polarised): 7 s each on 4 vCPUs (Intel Xeon 6975P-C).", "r²SCAN+rVV10 relaxation, 5 runs (6 atoms): from 4 s (64 k-points, 2 steps) to 18 s (64 k-points, 6 steps) on 4 vCPUs, summing to 47 s.", "r²SCAN+rVV10 single point with band energies, 3 runs (6 atoms, 100 k-points): from 4 s (bands at 11 k-points) to 16 s (bands at 59 k-points) on 4 vCPUs (Intel Xeon), summing to 28 s.", "Together these used 7.5 vCPU-minutes."]}}